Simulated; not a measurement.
{"formula": "MgAg3Au2", "space_group": "Cmmm", "property": "relaxed structure and formation energy", "method": {"name": "r²SCAN", "program": "dft", "known_error": "On alloys and other crystals with few anions or none in our tests, it missed measured formation enthalpies by 0.05 eV per atom and volumes by 1.5% on average. Its competing phases and elements may have used any of our builds. Put on one zero, their energies agreed within 0.13 meV per atom in nine of ten, but about one magnetic run in fifty ended in another state."}, "notes": ["A learned potential took the relaxation's first steps, and DFT finished it. No distortion of lower symmetry was looked for, except any that an order of spins or orbitals brings, so the crystal may be unstable against one.", "The values with spin–orbit coupling rest on a further run, with no atom moved. All the others leave it out.", "The hull is built from a list of measured and predicted phases of these elements, in the same method. Most of those were relaxed by a learned potential and then loosely by DFT, which in a few left the potential's cell as it was.", "In our tests the cohesive energies of 22 transition metals missed by 0.4 eV per atom on average, and a compound carries its elements' errors in proportion.", "The states at the Fermi level are averaged over about 0.1 eV.", "A label such as Ag1 counts that element's sites, in the structure's order.", "The formation energy is relative to hcp Mg, fcc Ag and fcc Au.", "Our list of phases has no other structure of this formula, so none was compared."], "values": {"formation_energy_eV_per_atom": -0.208, "energy_above_hull_meV_per_atom": 35, "cohesive_energy_eV_per_atom": 3.07, "band_gap_eV": 0.0, "states_at_fermi_level_per_eV_per_atom": 0.26, "unenhanced_sommerfeld_coefficient_mJ_per_K2_per_mol_of_atoms": 0.62, "density_g_per_cm3": 11.83, "volume_Å3_per_atom": 17.36, "magnetic_order": "none", "formation_energy_with_spin_orbit_eV_per_atom": -0.207, "band_gap_with_spin_orbit_eV": 0.0, "states_at_fermi_level_with_spin_orbit_per_eV_per_atom": 0.27, "dimensions_of_bonding": 3, "is_polar": false, "nearest_neighbours_Å": {"Mg–Au": 2.84, "Ag–Ag": 2.87, "Ag–Au": 2.88}, "neighbours": {"Mg": "4 Au at 2.84 Å and 8 Ag (4 at 2.92 and 4 at 2.93 Å) [cuboctahedron]", "Ag1": "4 Au at 2.88 Å, 4 Ag at 2.89 Å and 4 Mg at 2.92 Å [cuboctahedron]", "Ag2": "4 Ag (2 at 2.87 and 2 at 2.89 Å), 6 Au (4 at 2.92 and 2 at 2.96 Å) and 2 Mg at 2.93 Å [cuboctahedron]", "Au": "2 Mg at 2.84 Å, 8 Ag (2 at 2.88, 4 at 2.92 and 2 at 2.96 Å) and 2 Au at 2.97 Å [cuboctahedron]"}, "lowest_mixture_of_other_formulas": [{"formula": "Ag8Au", "space_group": "I4/mmm", "share_of_atoms": 0.45, "formation_energy_eV_per_atom": -0.03, "structure_is_from": "Alexandria"}, {"formula": "Mg2Au3", "space_group": "I4/mmm", "share_of_atoms": 0.417, "formation_energy_eV_per_atom": -0.533, "structure_is_from": "Alexandria"}, {"formula": "Ag3Au", "space_group": "Pm-3m", "share_of_atoms": 0.133, "formation_energy_eV_per_atom": -0.059, "structure_is_from": "the Materials Project"}], "energy_above_that_mixture_meV_per_atom": 35}, "structure": {"cell": {"a": 4.061, "b": 12.262, "c": 4.184}, "sites": [["Mg", "2a", 0, 0, 0], ["Ag", "2c", 0.5, 0, 0.5], ["Ag", "4j", 0, 0.1674, 0.5], ["Au", "4i", 0, 0.3381, 0]], "relaxed_in": "r²SCAN", "before_relaxation": {"source": "a calculated one from the Alexandria database", "space_group": "Cmmm", "cell": {"a": 4.095, "b": 12.275, "c": 4.271}, "sites": [["Mg", "2a", 0, 0, 0], ["Ag", "2c", 0.5, 0, 0.5], ["Ag", "4j", 0, 0.1676, 0.5], ["Au", "4i", 0, 0.3382, 0]]}}, "notes_on_the_results": {"notes": ["No lower state came from starting with parallel spins."]}, "run_times": {"relaxation_and_ground_state": ["The learned potential PET-MAD, first guess at the structure, which DFT may not use (6 atoms): 15 s on 4 vCPUs (AMD EPYC).", "r²SCAN single point, 5 runs (6 atoms): from 11 s (288 k-points, light settings) to 27 s (768 k-points) on 4 vCPUs (Intel Xeon), summing to 88 s.", "r²SCAN relaxation (6 atoms, 324 k-points, 6 steps): 23 s on 4 vCPUs (Intel Xeon).", "r²SCAN relaxation (6 atoms, 768 k-points, 4 steps): 9 s on 16 vCPUs (AMD EPYC).", "r²SCAN single point with band energies (6 atoms, 400 k-points, bands at 318 k-points): 5 s on 16 vCPUs (AMD EPYC).", "r²SCAN single point with density of states (6 atoms, 300 k-points, 2,400-point k-mesh for the density of states): 6 s on 16 vCPUs (AMD EPYC).", "r²SCAN+SOC single point with density of states (6 atoms, 300 k-points, 2,400-point k-mesh for the density of states): 22 s on 16 vCPUs (AMD EPYC).", "Together these used 20 vCPU-minutes."]}}